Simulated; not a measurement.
{"material": "amorphous SiO₂/largely crystalline HfO₂ with an oxide layer of 50% Ac and 50% Ge", "family": "dipole layers between amorphous silica and largely crystalline hafnia", "design": {"dopant": "Ge", "codopant": "Ac", "share": 50}, "added_cations_1e14_per_cm2": {"Ac": 3.63, "Ge": 3.63}, "method": "Learned potentials made this structure. NEP89 quenched the two films, and PET-MAD relaxed them, and then, with every mass set to 25 u, melted the middle of the stack at 5000 K, held it at 3200 K for 4.5 ps, cooled it to 1400 K in 9 ps and then to 100 K, and relaxed it. r²SCAN at 500 eV (PAW, Γ point, dipole correction) then relaxed it for up to 12 steps, towards 0.12 eV/Å. Atoms tagged 0 stayed where the potentials put them, and those tagged 2 moved as one body. The undoped stacks' and crystalline oxides' values were calculated beforehand in the DFT code, with the same PAW files. A threshold shift is the vacuum step of a blank, which is the same stack with a layer of HfO₂, less this stack's.", "check_against_measurements": "This method missed its check: for six elements, differences between mean shifts were 0.32 V off, where 0.25 was allowed and predicting no change gives 0.44. That supports a large change's direction, and not its size. The other quantities are unchecked. No measured shift was compared for Ac. No measured shift was compared for Ge.", "limits": "There is no silicon channel, gate metal or fixed charge, and the layer was put at the interface by hand. The potentials have no explicit long-range electrostatics. PET-MAD's energies favour large dipoles more than r²SCAN's do, so it probably exaggerates differences between layers. The slab's free faces can set its gap. The melt's height is fixed by an assumed volume for each oxide, which the added thickness mostly repeats.", "note": "This is one small glass. Its step scatters from glass to glass by 0.6 to 1.2 V, depending on the layer, so only the mean of many is a prediction. A state's shares are as the DFT code divides it among the atoms, and another division would give other shares.", "zero_of_the_shifts": "The blank only adds HfO₂ to HfO₂, which should shift nothing, yet its vacuum step lies 0.26 ± 0.05 V from that of the stack with no layer, for an unknown cause. So the zero of these shifts is unsure by about that much, and those from the blank were mostly more negative than the measured ones.", "threshold_shift_of_all_cells_V": {"mean": -0.442, "standard_error": 0.082, "cells": 124, "mean_from_the_stack_with_no_layer": -0.177}, "r2SCAN": {"vacuum_step_hafnia_less_silica_eV": -2.314, "slab_gap_eV": 3.761, "highest_filled_state_shares": {"Si": 0.01, "O": 0.91, "Hf": 0.02, "Ge": 0.0, "Ac": 0.06}, "lowest_empty_state_shares": {"Si": 0.0, "O": 0.4, "Hf": 0.59, "Ge": 0.01, "Ac": 0.0}, "threshold_shift_V": 0.292, "largest_force_left_eV_per_angstrom": 0.534, "dopants": {"Ac": {"effective_coordination_number": 4.49, "oxygen_bond_angstrom": 2.467, "share_of_its_oxygens_on_Si": 0.56, "share_of_its_oxygens_on_Hf": 0.31}, "Ge": {"effective_coordination_number": 4.09, "oxygen_bond_angstrom": 1.768, "share_of_its_oxygens_on_Si": 0.19, "share_of_its_oxygens_on_Hf": 0.56}}, "Si_O_Si_bridges": 43, "oxygens_on_one_Si": 10, "O_O_bonds": 0}, "structure_from_the_learned_potentials": {"cell_angstrom": [10.5, 10.5, 30.0], "elements": "Si O Si O Si O Si Si O O O Si O Si O O O Si O O O O Si O Si O O O O Si O O O O O O Si Si Si Si Si O O O O O Si O O O O O O O O O Si O O O Si Si O O O Si O Si O O Si Si O O Hf Hf O O Hf O Hf O O O O Hf Hf O Hf O Hf O O Hf O O O O O Hf O Hf O O O O Hf O O O O Hf O O Hf O O Hf Hf O O Hf O Hf Hf O Hf O O O Hf O O O Hf O O O O O O Hf Hf O Ge O Ge O Ac O O Ac O Ge O O O Ge Ac O O O O Ac O O", "tags": "0101000011111101111111011001100100101110100001111000001000010100110100101212211221211221122211122111212111112212111122111222121212212212221212221111111111111111111111", "positions_angstrom": [[3.743, 9.258, 7.539], [6.797, 3.562, 13.101], [0.996, 9.025, 6.698], [3.083, 1.571, 10.74], [5.669, 6.847, 7.705], [3.729, 0.395, 7.753], [1.188, 6.043, 6.378], [9.689, 3.949, 6.147], [8.07, 7.88, 10.954], [3.72, 7.011, 12.48], [9.147, 4.326, 12.578], [8.744, 1.161, 9.59], [1.65, 7.387, 10.521], [1.443, 4.265, 11.167], [6.398, 7.084, 9.13], [7.356, 6.069, 13.603], [4.202, 9.877, 11.631], [7.561, 4.897, 12.553], [0.246, 4.639, 10.174], [9.012, 10.232, 10.296], [4.274, 3.711, 13.977], [0.818, 2.998, 11.96], [3.985, 4.706, 6.5], [6.86, 10.254, 11.593], [2.81, 0.177, 11.467], [5.349, 4.508, 5.574], [6.988, 3.467, 7.408], [8.981, 2.354, 10.681], [0.411, 9.867, 14.624], [10.188, 5.199, 8.813], [9.614, 4.097, 7.774], [2.172, 0.194, 12.969], [8.946, 6.193, 9.097], [3.477, 3.138, 6.738], [1.555, 5.5, 12.265], [4.702, 2.614, 8.82], [5.29, 2.95, 12.989], [9.369, 9.403, 14.379], [3.944, 2.849, 10.263], [4.295, 1.884, 7.435], [9.687, 2.772, 12.096], [2.595, 9.152, 6.39], [4.532, 5.652, 7.75], [8.241, 4.316, 5.442], [0.747, 9.041, 8.308], [2.811, 4.04, 10.332], [2.213, 7.018, 12.022], [7.273, 5.374, 11.017], [9.144, 7.93, 15.005], [8.18, 1.117, 6.403], [0.695, 7.567, 6.031], [9.844, 1.242, 8.413], [0.072, 10.287, 6.21], [0.232, 5.026, 5.561], [1.681, 9.956, 10.574], [2.716, 5.594, 5.975], [6.854, 4.629, 6.256], [5.634, 1.477, 6.623], [7.288, 1.22, 8.814], [5.323, 1.365, 13.38], [9.772, 1.103, 6.761], [8.22, 9.411, 11.432], [5.046, 8.304, 7.203], [3.22, 8.6, 8.932], [5.03, 3.157, 11.393], [7.672, 6.615, 10.031], [6.85, 6.189, 6.766], [1.745, 8.707, 9.565], [0.929, 5.877, 7.989], [10.278, 2.436, 5.963], [1.754, 9.392, 13.856], [7.044, 1.832, 7.318], [6.97, 9.325, 18.354], [3.015, 3.018, 22.546], [3.325, 9.666, 16.739], [1.766, 6.51, 24.132], [5.869, 4.765, 24.556], [6.029, 6.328, 19.262], [2.964, 9.932, 20.437], [0.62, 4.761, 24.558], [1.767, 3.013, 24.132], [3.673, 1.318, 20.828], [8.264, 3.012, 22.546], [8.689, 5.744, 18.737], [8.829, 4.734, 16.082], [9.678, 8.261, 23.028], [7.016, 3.013, 24.133], [9.199, 3.008, 18.857], [3.0, 3.202, 20.386], [0.622, 8.261, 24.552], [4.429, 8.265, 23.028], [5.543, 10.014, 22.742], [4.219, 4.857, 20.895], [5.336, 8.229, 18.84], [2.753, 5.975, 15.818], [0.621, 1.263, 24.555], [8.263, 6.516, 22.546], [6.9, 1.137, 20.267], [0.98, 5.756, 17.987], [0.208, 8.654, 19.052], [3.062, 4.766, 24.504], [7.803, 6.43, 20.475], [0.292, 6.509, 22.742], [7.08, 6.96, 16.634], [4.198, 8.226, 20.828], [1.655, 8.101, 20.391], [7.927, 9.921, 20.289], [9.385, 8.128, 20.605], [0.294, 3.013, 22.742], [3.013, 10.012, 22.544], [1.809, 8.386, 17.492], [9.679, 4.761, 23.029], [9.372, 4.83, 20.946], [6.806, 4.331, 20.378], [0.026, 1.374, 18.796], [3.4, 1.028, 16.357], [8.313, 1.266, 24.504], [1.765, 10.011, 24.129], [8.142, 8.675, 16.794], [0.636, 3.713, 14.989], [1.628, 4.943, 20.559], [9.679, 1.264, 23.028], [5.871, 1.263, 24.558], [7.015, 6.514, 24.131], [8.02, 2.704, 20.517], [3.063, 8.263, 24.503], [2.867, 6.519, 20.518], [3.063, 1.265, 24.497], [9.659, 7.862, 17.602], [8.31, 4.764, 24.501], [4.429, 4.764, 23.029], [8.478, 10.265, 15.47], [8.314, 8.264, 24.504], [8.263, 10.015, 22.547], [0.029, 4.594, 19.302], [5.542, 3.014, 22.744], [3.014, 6.514, 22.546], [5.872, 8.266, 24.555], [9.319, 10.183, 18.754], [0.29, 10.012, 22.742], [6.829, 8.246, 20.585], [4.431, 1.263, 23.026], [7.017, 10.013, 24.133], [5.542, 6.515, 22.741], [2.332, 6.678, 17.328], [9.498, 1.253, 20.888], [5.544, 4.604, 19.124], [4.17, 3.573, 18.752], [5.077, 6.972, 14.46], [1.338, 10.427, 19.371], [5.804, 9.076, 13.94], [2.756, 3.148, 15.753], [1.332, 7.989, 13.062], [5.539, 10.245, 12.722], [6.44, 4.317, 17.564], [1.332, 2.879, 19.271], [3.583, 6.636, 18.604], [7.758, 5.451, 17.223], [9.176, 2.318, 15.48], [0.337, 1.539, 16.927], [9.376, 1.766, 13.269], [4.821, 8.349, 16.821], [9.034, 9.395, 12.821], [10.319, 5.837, 14.432], [2.921, 8.972, 14.874], [4.02, 9.803, 18.772]]}, "structure_after_r2SCAN": {"cell_angstrom": [10.5, 10.5, 30.0], "elements": "Si O Si O Si O Si Si O O O Si O Si O O O Si O O O O Si O Si O O O O Si O O O O O O Si Si Si Si Si O O O O O Si O O O O O O O O O Si O O O Si Si O O O Si O Si O O Si Si O O Hf Hf O O Hf O Hf O O O O Hf Hf O Hf O Hf O O Hf O O O O O Hf O Hf O O O O Hf O O O O Hf O O Hf O O Hf Hf O O Hf O Hf Hf O Hf O O O Hf O O O Hf O O O O O O Hf Hf O Ge O Ge O Ac O O Ac O Ge O O O Ge Ac O O O O Ac O O", "tags": "0101000011111101111111011001100100101110100001111000001000010100110100101212211221211221122211122111212111112212111122111222121212212212221212221111111111111111111111", "positions_angstrom": [[3.743, 9.258, 7.539], [6.816, 3.418, 13.034], [0.996, 9.025, 6.698], [3.14, 1.5, 10.771], [5.669, 6.847, 7.705], [3.729, 0.395, 7.753], [1.188, 6.043, 6.378], [9.689, 3.949, 6.147], [8.026, 7.775, 11.029], [3.718, 6.9, 12.39], [9.156, 4.189, 12.505], [8.735, 1.077, 9.572], [1.64, 7.337, 10.469], [1.408, 4.178, 11.13], [6.398, 7.084, 9.13], [7.436, 5.909, 13.54], [4.08, 9.744, 11.66], [7.582, 4.743, 12.467], [0.204, 4.582, 10.16], [8.935, 10.09, 10.174], [4.318, 3.66, 13.973], [0.831, 2.876, 11.897], [3.985, 4.706, 6.5], [6.765, 10.172, 11.464], [2.743, 0.127, 11.489], [5.349, 4.508, 5.574], [6.988, 3.467, 7.408], [8.983, 2.198, 10.717], [0.322, 9.632, 14.612], [10.188, 5.199, 8.813], [9.614, 4.097, 7.774], [2.05, 0.141, 12.97], [8.946, 6.193, 9.097], [3.477, 3.138, 6.738], [1.542, 5.418, 12.206], [4.702, 2.614, 8.82], [5.275, 2.891, 12.944], [9.226, 9.424, 14.319], [3.929, 2.81, 10.255], [4.295, 1.884, 7.435], [9.711, 2.637, 12.109], [2.595, 9.152, 6.39], [4.532, 5.652, 7.75], [8.241, 4.316, 5.442], [0.747, 9.041, 8.308], [2.752, 3.948, 10.264], [2.205, 6.928, 11.958], [7.265, 5.262, 10.949], [8.808, 7.95, 14.884], [8.18, 1.117, 6.403], [0.695, 7.567, 6.031], [9.844, 1.242, 8.413], [0.072, 10.287, 6.21], [0.232, 5.026, 5.561], [1.629, 9.931, 10.56], [2.716, 5.594, 5.975], [6.854, 4.629, 6.256], [5.634, 1.477, 6.623], [7.288, 1.22, 8.814], [5.223, 1.293, 13.255], [9.772, 1.103, 6.761], [8.145, 9.349, 11.369], [5.046, 8.304, 7.203], [3.22, 8.6, 8.932], [4.994, 3.201, 11.372], [7.655, 6.558, 10.028], [6.85, 6.189, 6.766], [1.738, 8.684, 9.556], [0.929, 5.877, 7.989], [10.278, 2.436, 5.963], [1.685, 9.291, 13.823], [7.044, 1.832, 7.318], [7.027, 9.345, 18.282], [3.151, 2.736, 22.436], [3.446, 9.58, 16.647], [1.902, 6.228, 24.023], [6.005, 4.482, 24.446], [6.119, 6.11, 19.353], [3.13, 9.632, 20.311], [0.755, 4.478, 24.449], [1.902, 2.73, 24.023], [3.809, 1.033, 20.739], [8.4, 2.729, 22.437], [8.884, 5.598, 18.757], [8.822, 4.813, 16.048], [9.814, 7.978, 22.918], [7.152, 2.73, 24.023], [9.382, 2.799, 18.742], [3.139, 2.906, 20.271], [0.758, 7.978, 24.443], [4.564, 7.982, 22.918], [5.679, 9.732, 22.633], [4.354, 4.606, 20.777], [5.55, 7.952, 18.555], [2.57, 5.726, 15.909], [0.757, 0.98, 24.446], [8.399, 6.233, 22.436], [7.047, 0.961, 20.178], [1.219, 6.074, 18.625], [0.361, 8.331, 18.959], [3.198, 4.484, 24.395], [7.908, 6.27, 20.425], [0.428, 6.226, 22.633], [7.077, 6.979, 17.061], [4.307, 7.913, 20.759], [1.792, 7.948, 20.436], [8.052, 9.749, 20.147], [9.527, 7.878, 20.544], [0.43, 2.73, 22.632], [3.148, 9.729, 22.435], [1.961, 8.304, 17.42], [9.815, 4.478, 22.92], [9.538, 4.476, 20.875], [6.961, 4.11, 20.397], [0.2, 1.127, 18.635], [3.464, 0.948, 16.371], [8.449, 0.984, 24.394], [1.901, 9.728, 24.02], [8.308, 8.681, 16.824], [0.52, 3.724, 14.895], [1.779, 4.559, 20.654], [9.815, 0.981, 22.919], [6.006, 0.98, 24.448], [7.15, 6.231, 24.022], [8.201, 2.498, 20.396], [3.199, 7.98, 24.393], [2.886, 6.278, 20.377], [3.199, 0.982, 24.388], [9.851, 7.684, 17.377], [8.446, 4.481, 24.391], [4.564, 4.482, 22.919], [8.484, 10.314, 15.494], [8.45, 7.981, 24.395], [8.399, 9.732, 22.437], [0.212, 4.381, 19.322], [5.678, 2.731, 22.634], [3.149, 6.231, 22.436], [6.007, 7.983, 24.446], [9.466, 9.905, 18.593], [0.426, 9.729, 22.633], [6.988, 8.07, 20.429], [4.567, 0.98, 22.917], [7.153, 9.731, 24.024], [5.678, 6.232, 22.632], [2.43, 6.607, 17.357], [9.636, 0.983, 20.764], [5.645, 4.389, 19.189], [4.327, 3.321, 18.696], [5.111, 6.88, 14.33], [1.49, 10.171, 19.238], [5.816, 9.028, 13.854], [2.639, 3.022, 15.629], [1.324, 7.901, 12.988], [5.48, 10.165, 12.637], [6.608, 4.174, 17.648], [1.494, 2.68, 19.095], [3.79, 6.458, 18.506], [7.836, 5.397, 17.31], [9.149, 2.347, 15.48], [0.434, 1.401, 16.788], [9.405, 1.651, 13.295], [4.889, 8.184, 16.596], [8.969, 9.47, 12.747], [10.157, 5.868, 14.305], [2.886, 8.909, 14.816], [4.203, 9.501, 18.664]]}, "run_times": ["melt and quench of 2 cells with the learned potential PET-MAD, 64 runs (166 atoms): 2,563 to 6,130 s each on 4 vCPUs (AMD EPYC, Intel Xeon).", "r²SCAN relaxation, 128 runs (166 atoms): 280 to 3,673 s each on 16 vCPUs (AMD EPYC, Intel Xeon).", "HSE06 single point, 4 runs (166 atoms): 729 to 1,142 s each on 16 vCPUs (AMD EPYC)."]}